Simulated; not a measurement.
{"formula": "Cs2AgRuCl6", "space_group": "P-3m1", "property": "effective masses", "method": {"name": "r²SCAN+rVV10 without spin–orbit coupling or phonons, as the bare bands' conductivity masses, averaged over each edge's carriers at 300 K", "program": "The DFT code and BoltzTraP2 26.3.1", "known_error": "We have no test on magnets or on bands as narrow as its holes', whose masses depend strongly on the functional, and whose real carriers often hop as small polarons."}, "notes": ["A carrier's mass is the harmonic mean over directions.", "The distance to the next band is the least at one k-point, among the states within 0.1 eV of the edge.", "A density-of-states mass is that of one band with both spins which would hold as many carriers.", "The moments are held in their order, which a real crystal may have lost at 300 K. Another order, even of nearly the same energy, can halve or double a heavy mass.", "The remaining notes are on the crystal's structure and ground state.", "Without a U, the gap in r²SCAN+rVV10 of a compound with moments on an open d shell can be several times too narrow.", "r²SCAN+rVV10 can choose the wrong magnetic order, or give one to a crystal that really has none."], "caution": "Some of these results are doubtful; see the notes after them.", "values": {"electron_mass_mₑ": 2.3, "electron_masses_by_direction_mₑ": {"in the ab plane": 2.8, "along c": 1.7}, "electron_density_of_states_mass_mₑ": 1.2, "effective_density_of_conduction_states_at_300_K_per_cm3": 3.4e+19, "conduction_bottom_at": "A", "distance_to_the_next_conduction_band_of_its_spin_eV": 1.64, "distance_to_the_conduction_bottom_of_the_other_spin_eV": 1.22, "hole_mass_mₑ": 3.2, "hole_masses_by_direction_mₑ": {"in the ab plane": 3.7, "along c": 2.6}, "hole_density_of_states_mass_mₑ": 3.4, "effective_density_of_valence_states_at_300_K_per_cm3": 1.6e+20, "valence_top_at": "M", "distance_to_the_next_valence_band_of_its_spin_eV": 0.01, "distance_to_the_valence_top_of_the_other_spin_eV": 0.32}, "structure": {"cell": {"a": 7.126, "c": 6.22}, "sites": [["Cs", "2d", "1/3", "2/3", 0.2361], ["Ag", "1a", 0, 0, 0], ["Ru", "1b", 0, 0, 0.5], ["Cl", "6i", 0.1626, 0.8374, 0.7118]], "relaxed_in": "r²SCAN+rVV10", "starting_structure": "a calculated one, made by putting other elements into a structure from the Materials Project or the Crystallography Open Database and relaxing it with the learned potential PET-OMat"}, "ground_state": {"method": "r²SCAN+rVV10", "program": "dft", "energy_above_hull_meV_per_atom": 12, "magnetic_order": "ferromagnetic", "kind_of_order_is_decided_in_this_method": false}, "notes_on_the_results": {"notes": ["The gap of these bands, 0.30 eV, is well under HSE06's, 1.70, so their edges may be other states than the real ones, or have other shapes.", "The remaining notes are on the crystal's structure and ground state.", "The magnetic order is undecided, since the lowest states are too close to rank with confidence.", "The gap depends on the order: in r²SCAN+rVV10 and on the same k-points, another state, with opposed spins and no net moment, has a gap that is 0.22 eV wider.", "The ground state leaves out spin–orbit coupling, which is strong on Ru, and can change or remove the moments, and with them the order and any gap."]}, "run_times": {"this_property": ["r²SCAN+rVV10 single point with band energies, 5 runs (10 atoms, 162 k-points, spin-polarised): from 10 s (bands at 31 k-points) to 33 s (bands at 320 k-points) on 16 vCPUs (Intel Xeon), summing to 1.9 min.", "BoltzTraP2, band interpolation and Boltzmann transport (10 atoms, 5 bands, 166 irreducible k-points): 6 s on 4 vCPUs (AMD EPYC).", "Together these used 32 vCPU-minutes."]}}